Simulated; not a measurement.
{"formula": "BaNiIO6", "space_group": "P312", "property": "band gap", "method": {"name": "HSE06, without phonons or spin–orbit coupling, but for the values that name the coupling", "program": "dft", "known_error": "In our tests on 44 magnetic insulators of 3d metals, HSE06 missed the measured gap, mostly an edge of absorption, by 0.7 eV on average, and was usually too wide."}, "notes": ["The least direct gap is taken within one spin.", "HSE06's band edges were sought on its k-mesh, at points where the ground state's bands lie at or near their edges, and where its own levels pointed to a narrower gap. So a place that symmetry doesn't fix is usually taken from those bands, and is only rough.", "HSE06 can hold up moments and open a false gap in a compound that is really a metal, as many with one d electron or a mixed valence are.", "That is with the moments along c, and is only an estimate, since a magnet's band edges may be other states in the two methods.", "Coordinates of k are in the reciprocal axes of the conventional cell.", "The remaining notes are on the crystal's structure and ground state.", "r²SCAN can choose the wrong magnetic order, or give one to a crystal that really has none."], "caution": "The crystal's structure or ground state is in some doubt; see the notes after the results.", "structure": {"cell": {"a": 5.107, "c": 5.823}, "sites": [["Ba", "1a", 0, 0, 0], ["Ni", "1d", "1/3", "2/3", 0.5], ["I", "1f", "2/3", "1/3", 0.5], ["O", "6l", 0.3866, 0.0098, 0.6849]], "relaxed_in": "r²SCAN", "starting_structure": "a calculated one from the Materials Project"}, "values": {"band_gap_eV": 2.18, "gap_type": "indirect", "valence_top_at": "Γ", "conduction_bottom_at": "near k = (0.43, −0.13, 0.37)", "least_direct_gap_eV": 2.32, "least_direct_gap_at": "near k = (0.36, −0.18, 0.34)", "band_gap_with_spin_orbit_eV": 2.18}, "ground_state": {"method": "r²SCAN", "program": "dft", "energy_above_hull_meV_per_atom": 0, "band_gap_eV": 0.59, "band_gap_with_spin_orbit_eV": 0.59, "magnetic_order": "ferromagnetic", "kind_of_order_is_decided_in_this_method": false}, "notes_on_the_results": {"notes": ["Both edges belong to the majority spin.", "Spin–orbit coupling doesn't change the gap in r²SCAN on this structure, and so is taken not to change HSE06's.", "The remaining notes are on the crystal's structure and ground state.", "The magnetic order is undecided, since the lowest states are too close to rank with confidence.", "A distortion to a lower symmetry strains the crystal by up to 1.7% and shifts atoms by up to 0.07 Å, which is averaged out in the structure that is given."]}, "run_times": {"this_property": ["HSE06 single point with band energies (9 atoms, 48 k-points, bands at 5 k-points, spin-polarised): 44 s on 16 vCPUs (Intel Xeon)."]}}